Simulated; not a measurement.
{"material": "amorphous Si₈₈Ca₁₂ oxynitride with 59% N", "family": "silicate glasses and oxynitrides", "design": {"base": "Si", "second": "Ca", "second_percent": 12, "third": null, "third_percent": 0, "fourth": null, "fourth_percent": 0, "nitrogen": 59}, "nominal_atomic_percent": {"Ca": 4.89, "N": 34.94, "O": 24.28, "Si": 35.89}, "method": "One cell of this glass, which learned potentials quenched from the melt and DFT then relaxed. One cell's values scatter about the glass's. Springs kept the hot anions from pairing. So fast a quench leaves more disorder than a real glass has, and the composition may really crystallise or unmix. VASP then calculated the cells in r²SCAN+rVV10 at one k-point, without spin. A cell counts as relaxed if no force is over 0.15 eV/Å. A learned potential proposes how the ions follow a strain or a field, and directions in which it slides are pinned. That can leave one cell's modulus a fifth too high. The moduli are Voigt's averages, an upper bound. Neighbours are counted within 1.32 times the cation's usual distance to its three nearest anions, and their means are over the cations. The mean bond length averages each kind of bond's median. The formation energy is from the elements' crystals and molecules, whose runs had their own cutoff and k-meshes, with no correction. The electrons' responses are plain r²SCAN's. The spectrum is of independent electrons on a finer mesh, with the empty bands raised by HSE06's shift. Tauc's line is fitted where α is 30,000 to 200,000 per cm, and no gap is given where it ends well below the cells' lowest transitions. The index is at 633 nm, from ε∞ in a finite field, with that spectrum's dispersion.", "check_against_measurements": {"summary": "Against measurements on dense films and bulk glasses of oxides and oxynitrides, this method's mean error, and its root-mean-square error in a change, were: density 1% low and 5% (45 cases); Young's modulus 18% low and 21% (29 cases); index 1% high and 3% (34 cases); dielectric constant κ 3% low and 37% (76 cases); Tauc gap 13% low and 23% (31 cases, and 1 with no value). Over amorphous materials of all sorts, they were 1% high and 2% for 50 bond lengths, and 1% high and 13% for 53 coordination numbers. No formation energy or thermal conductivity was compared.", "properties": {"density": {"bar": "met", "least_change_taken_as_resolved": "12%"}, "Young's modulus": {"bar": "missed, with an error in a change of 21% (23% among films), against a bar of 11% and 64% for predicting no change", "least_change_taken_as_resolved": "26%"}, "refractive index": {"bar": "missed, with an error in a change of 4.1% among films, against a bar of 3.5% and 19% for predicting no change", "least_change_taken_as_resolved": "7%"}, "dielectric constant κ": {"bar": "missed, with an error in a change of 37% (45% among films), against a bar of 15% and 90% for predicting no change", "least_change_taken_as_resolved": "45%"}, "Tauc gap": {"bar": "missed, with an error in a change of 23%, against a bar of 9% and 39% for predicting no change", "least_change_taken_as_resolved": "26%"}, "mean bond length": {"bar": "missed, with an error in a change of 2.7% among films, against a bar of 2% and 22% for predicting no change", "least_change_taken_as_resolved": "4%"}, "mean coordination number": {"bar": "missed, with an error in a change of 13% (15% among films), against a bar of 10% and 69% for predicting no change", "least_change_taken_as_resolved": "17%"}}}, "atoms_in_the_cell": {"Ca": 5, "N": 36, "O": 25, "Si": 37}, "density_g_per_cm3": 2.943, "youngs_modulus_gpa": 176.603, "mean_coordination": 4.286, "mean_bond_length_angstrom": 1.831, "formation_energy_ev_per_atom": -1.834, "static_dielectric_constant": 8.608, "refractive_index": 1.857, "tauc_gap_ev": 5.085, "bulk_modulus_gpa": 128.309, "shear_modulus_gpa": 69.496, "electronic_dielectric_constant": 3.37, "hse06_gap_between_levels_at_gamma_ev": 4.562, "failures": [], "structure_from_the_learned_potential": {"cubic_cell_side_angstrom": 10.655, "positions_angstrom": {"Ca": [[5.59, 9.845, 0.815], [8.258, 1.967, 5.637], [1.211, 7.553, 10.324], [9.026, 8.494, 1.693], [7.986, 1.806, 1.852]], "N": [[3.397, 3.255, 9.806], [0.128, 0.106, 7.488], [9.245, 1.387, 9.361], [2.929, 8.127, 3.875], [2.529, 6.908, 6.253], [5.672, 4.727, 9.625], [1.591, 9.266, 1.284], [8.698, 8.642, 3.966], [1.905, 4.398, 1.379], [1.317, 1.049, 10.055], [0.345, 6.897, 4.818], [10.214, 6.376, 1.086], [0.61, 2.801, 7.854], [2.561, 9.798, 6.703], [7.647, 5.438, 0.301], [7.903, 5.753, 2.932], [1.066, 4.988, 9.776], [5.25, 6.957, 7.187], [9.745, 3.932, 1.745], [5.689, 9.278, 4.157], [7.633, 6.278, 8.192], [5.646, 7.492, 9.961], [9.332, 9.204, 9.4], [3.26, 7.661, 8.522], [4.205, 8.17, 1.758], [3.729, 0.909, 0.689], [7.532, 5.512, 5.843], [9.687, 1.756, 3.638], [4.633, 0.771, 5.907], [1.386, 1.134, 2.34], [9.547, 4.351, 4.628], [7.984, 3.282, 7.64], [0.452, 9.96, 4.673], [5.389, 5.629, 1.474], [3.685, 2.862, 2.927], [3.58, 10.58, 3.182]], "O": [[9.489, 4.015, 9.566], [1.188, 1.517, 5.423], [5.075, 3.373, 4.993], [3.018, 2.786, 6.482], [7.58, 10.628, 0.456], [3.549, 0.919, 8.513], [5.234, 2.855, 7.627], [5.81, 1.301, 3.478], [9.98, 5.224, 7.251], [7.17, 8.278, 6.172], [7.276, 2.871, 10.473], [5.081, 9.608, 8.051], [3.262, 6.124, 10.622], [3.6, 4.872, 7.829], [7.522, 0.063, 5.385], [0.802, 8.204, 8.149], [9.691, 8.566, 6.509], [2.684, 5.462, 3.826], [5.565, 6.718, 3.838], [6.877, 7.959, 1.784], [7.193, 3.387, 3.976], [1.125, 3.464, 3.62], [6.084, 3.224, 1.837], [1.211, 4.448, 5.904], [9.978, 0.025, 0.935]], "Si": [[10.564, 5.369, 5.56], [10.196, 3.354, 3.328], [4.56, 2.465, 6.197], [3.165, 1.319, 2.234], [7.914, 4.814, 4.335], [1.143, 10.605, 6.12], [1.472, 2.93, 6.378], [8.927, 10.589, 10.233], [4.575, 3.872, 8.705], [6.856, 6.837, 6.711], [4.001, 10.597, 7.294], [2.21, 8.234, 7.323], [5.467, 2.935, 3.404], [0.98, 0.174, 0.934], [2.478, 4.08, 2.957], [8.829, 5.45, 1.508], [3.03, 1.521, 9.963], [6.484, 6.549, 2.444], [0.416, 0.83, 3.747], [6.759, 6.104, 9.639], [4.668, 8.034, 3.54], [3.695, 6.366, 7.329], [8.186, 4.889, 7.33], [0.341, 4.875, 0.843], [2.124, 6.819, 4.586], [0.083, 4.282, 8.587], [6.31, 4.267, 0.553], [4.925, 0.136, 4.271], [10.055, 8.497, 4.905], [4.58, 6.856, 0.648], [8.333, 2.846, 9.234], [10.115, 9.198, 7.948], [2.604, 4.604, 10.495], [0.203, 1.318, 8.728], [7.356, 9.237, 4.859], [2.832, 9.115, 2.409], [4.919, 8.052, 8.505]]}}, "structure_relaxed_by_dft": {"cubic_cell_side_angstrom": 10.655, "positions_angstrom": {"Ca": [[5.595, 9.852, 0.896], [8.302, 1.947, 5.667], [1.2, 7.55, 10.327], [9.028, 8.498, 1.687], [7.984, 1.796, 1.868]], "N": [[3.4, 3.252, 9.808], [0.109, 0.111, 7.478], [9.244, 1.384, 9.364], [2.924, 8.115, 3.872], [2.516, 6.909, 6.263], [5.681, 4.725, 9.626], [1.568, 9.261, 1.287], [8.69, 8.658, 3.962], [1.915, 4.418, 1.386], [1.32, 1.048, 10.052], [0.338, 6.896, 4.806], [10.208, 6.38, 1.08], [0.61, 2.802, 7.85], [2.557, 9.804, 6.696], [7.652, 5.446, 0.297], [7.901, 5.737, 2.933], [1.071, 4.996, 9.782], [5.253, 6.961, 7.187], [9.757, 3.936, 1.748], [5.681, 9.273, 4.157], [7.634, 6.281, 8.186], [5.648, 7.494, 9.957], [9.329, 9.2, 9.406], [3.266, 7.672, 8.524], [4.189, 8.158, 1.759], [3.735, 0.9, 0.68], [7.534, 5.508, 5.839], [9.689, 1.749, 3.64], [4.631, 0.779, 5.896], [1.389, 1.129, 2.33], [9.548, 4.335, 4.633], [7.991, 3.282, 7.645], [0.452, 9.959, 4.668], [5.396, 5.636, 1.473], [3.688, 2.856, 2.922], [3.572, 10.571, 3.173]], "O": [[9.499, 4.006, 9.567], [1.183, 1.516, 5.423], [5.076, 3.382, 4.979], [3.019, 2.794, 6.461], [7.572, 10.626, 0.465], [3.54, 0.931, 8.499], [5.235, 2.867, 7.619], [5.803, 1.286, 3.451], [9.98, 5.229, 7.249], [7.181, 8.278, 6.168], [7.291, 2.876, 10.489], [5.078, 9.618, 8.042], [3.275, 6.131, 10.611], [3.596, 4.878, 7.833], [7.504, 0.074, 5.378], [0.805, 8.225, 8.163], [9.702, 8.56, 6.505], [2.695, 5.455, 3.848], [5.561, 6.708, 3.848], [6.877, 7.964, 1.803], [7.202, 3.361, 3.977], [1.131, 3.46, 3.622], [6.086, 3.237, 1.843], [1.21, 4.458, 5.909], [9.971, 0.027, 0.934]], "Si": [[10.561, 5.368, 5.554], [10.201, 3.346, 3.33], [4.564, 2.474, 6.189], [3.168, 1.316, 2.224], [7.913, 4.796, 4.337], [1.133, 10.604, 6.118], [1.472, 2.935, 6.37], [8.918, 10.588, 10.234], [4.578, 3.877, 8.707], [6.858, 6.836, 6.703], [3.997, 10.606, 7.284], [2.21, 8.245, 7.332], [5.47, 2.927, 3.397], [0.975, 0.177, 0.926], [2.486, 4.081, 2.964], [8.828, 5.448, 1.508], [3.032, 1.521, 9.956], [6.487, 6.542, 2.456], [0.418, 0.821, 3.737], [6.764, 6.11, 9.635], [4.659, 8.021, 3.546], [3.693, 6.374, 7.332], [8.185, 4.888, 7.334], [0.347, 4.879, 0.848], [2.12, 6.816, 4.595], [0.092, 4.286, 8.588], [6.317, 4.269, 0.553], [4.915, 0.131, 4.265], [10.053, 8.499, 4.896], [4.586, 6.862, 0.647], [8.338, 2.843, 9.237], [10.103, 9.198, 7.948], [2.613, 4.609, 10.5], [0.201, 1.316, 8.728], [7.348, 9.242, 4.854], [2.814, 9.107, 2.411], [4.928, 8.064, 8.504]]}}, "run_times": ["melt and quench on the learned potential PET-MAD-S 1.6 (with VASP's single points, to correct its pressure), 6 runs (98 to 103 atoms): 3,725 to 4,752 s each on 4 vCPUs (Intel Xeon).", "r²SCAN+rVV10 relaxation in VASP, 6 runs (98 to 103 atoms): 321 to 1,601 s each on 16 vCPUs (AMD EPYC, Intel Xeon).", "r²SCAN response to a field in VASP, 4 runs (98 to 103 atoms): 726 to 1,509 s each on 16 vCPUs (AMD EPYC, Intel Xeon).", "r²SCAN+rVV10 force constants in VASP, 4 runs (98 to 103 atoms): 583 to 774 s each on 16 vCPUs (AMD EPYC, Intel Xeon).", "r²SCAN+rVV10 elastic constants in VASP, 6 runs (98 to 103 atoms): 575 to 914 s each on 16 vCPUs (AMD EPYC, Intel Xeon).", "HSE06 levels in VASP, 4 runs (98 to 103 atoms): 116 to 191 s each on 16 vCPUs (AMD EPYC).", "r²SCAN optical spectrum in VASP, 4 runs (98 to 103 atoms): 421 to 649 s each on 16 vCPUs (AMD EPYC, Intel Xeon)."]}